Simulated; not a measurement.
{"formula": "In4AsP3", "space_group": "P-43m", "property": "shifts of the vibrations at Γ with pressure", "method": {"name": "harmonic modes at Γ, from force constants by displacements in r²SCAN+rVV10, in cells with 2% less and more volume, with the shape and atoms relaxed", "program": "The DFT code, with our own scripts for the modes and their slopes", "known_error": "In our tests on 14 insulators without moments, half of 62 measured slopes, all under 10 cm⁻¹ per GPa, were met within 0.4, and nine in ten within 1.1."}, "notes": ["A Grüneisen parameter is −d ln ν/d ln V, and a slope is that times the frequency over the bulk modulus, both at zero pressure and 0 K.", "In our tests, two codes' Grüneisen parameters differed by up to 0.15 for lines above 170 cm⁻¹, and mostly by up to 0.4 for those from 90 to 150, and none under 90 was compared. For a line near 90 cm⁻¹ that pressure softens fast, they were −5.9 and −4.4.", "Polar modes are taken at their transverse frequencies."], "caution": "The crystal's structure or ground state is in some doubt; see the notes after the results.", "values": {"highest_mode_slope_cm-1_per_GPa": 6.4, "highest_mode_gruneisen_parameter": 1.36, "least_gruneisen_parameter_of_modes_from_50_cm-1": -1.8, "modes": [{"frequency_cm-1": 61, "symmetry": "T2", "allowed_in": "Raman and infrared", "gruneisen_parameter": -1.8, "slope_cm-1_per_GPa": -1.6, "kinetic_energy_and_motion": "In 78%, As 15%"}, {"frequency_cm-1": 65, "symmetry": "T1", "allowed_in": "neither Raman nor infrared", "gruneisen_parameter": -1.6, "slope_cm-1_per_GPa": -1.5, "kinetic_energy_and_motion": "In 87%"}, {"frequency_cm-1": 176, "symmetry": "E", "allowed_in": "Raman", "gruneisen_parameter": 1.07, "slope_cm-1_per_GPa": 2.8, "kinetic_energy_and_motion": "In 100%"}, {"frequency_cm-1": 179, "symmetry": "A1", "allowed_in": "Raman", "gruneisen_parameter": 0.98, "slope_cm-1_per_GPa": 2.6, "kinetic_energy_and_motion": "In 100%"}, {"frequency_cm-1": 222, "symmetry": "T2", "allowed_in": "Raman and infrared", "gruneisen_parameter": 1.38, "slope_cm-1_per_GPa": 4.5, "kinetic_energy_and_motion": "As 72%, In 27%; stretches In–As"}, {"frequency_cm-1": 301, "symmetry": "T2", "allowed_in": "Raman and infrared", "gruneisen_parameter": 1.37, "slope_cm-1_per_GPa": 6.1, "kinetic_energy_and_motion": "P 82%, In 17%; stretches In–P"}, {"frequency_cm-1": 313, "symmetry": "T1", "allowed_in": "neither Raman nor infrared", "gruneisen_parameter": 1.48, "slope_cm-1_per_GPa": 6.8, "kinetic_energy_and_motion": "P 87%; stretches In–P"}, {"frequency_cm-1": 320, "symmetry": "T2", "allowed_in": "Raman and infrared", "gruneisen_parameter": 1.36, "slope_cm-1_per_GPa": 6.4, "kinetic_energy_and_motion": "P 96%; stretches In–P"}], "bulk_modulus_GPa": 68}, "structure": {"cell": {"a": 5.934}, "sites": [["In", "4e", 0.2539, 0.2539, 0.2539], ["As", "1a", 0, 0, 0], ["P", "3c", 0, 0.5, 0.5]], "relaxed_in": "r²SCAN+rVV10", "starting_structure": "an ordered model of a disordered alloy, made by putting other elements into a structure from the Materials Project or the Crystallography Open Database and relaxing it with the learned potential PET-OMat"}, "ground_state": {"method": "r²SCAN+rVV10", "program": "dft", "energy_above_hull_meV_per_atom": 4, "magnetic_order": "none"}, "notes_on_the_results": {"notes": ["A separate calculation of its harmonic spectrum, by frozen waves, found no imaginary mode at its own wavevectors.", "The remaining notes are on the crystal's structure and ground state.", "At its size, the gap in r²SCAN+rVV10 is typically 20 to 40% too narrow, by our tests, and can be under half the real one."]}, "run_times": {"this_property": ["r²SCAN+rVV10 relaxation in a fixed cell, 2 runs (8 atoms, 256 k-points): 9 s (1 step) and 15 s (2 steps) on 4 vCPUs (AMD EPYC).", "r²SCAN+rVV10 relaxation in a fixed cell (8 atoms, 256 k-points, 2 steps): 5 s on 16 vCPUs (AMD EPYC).", "r²SCAN+rVV10 finite-difference Γ-point phonons with their ground state, 3 runs (8 atoms, 108 k-points): 24 to 28 s each on 16 vCPUs (AMD EPYC), summing to 79 s.", "Together these used 24 vCPU-minutes."]}}